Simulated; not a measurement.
{"formula": "Zr2AgSn", "space_group": "P4/mmm", "property": "optical response and colour of a metal", "method": {"name": "r²SCAN", "program": "dft", "known_error": "In our tests on 21 metals, its reflectance near 633 nm missed the measured one by 4 percentage points in the median, but by 19 to 28 in copper, TiN and AuAl₂, and in an earlier test by 38 in VN."}, "notes": ["The spectrum is that of independent particles, without local fields or spin–orbit coupling. The free electrons' damping isn't calculated, but taken as 0.1 eV. The transitions between bands are smeared by 0.1 eV, and their lifetimes, which would smooth peaks and dips, are left out.", "A reflectance is a flat surface's at normal incidence, and the colour is that of its mirror reflection in daylight. They and ε are means over polarisations. The film is free-standing and has that mean ε, and the sunlight is AM1.5G. The sphere is far smaller than the wavelength, and a value for a range is a mean over photon energy.", "r²SCAN puts the filled d bands of Ag too high, so any transitions from them begin too low, in a true metal by some tenths of an eV.", "The lowest plasmon is taken as the first energy at which ε₁ rises through zero with an ε₂ under 2, or under 5 if that zero is sharp. The strongest peak of energy loss can lie far higher. Over 8 eV ε₁ often grazes zero, so the plasmon can be many eV wide, and another zero could have counted. Its energy hasn't been tested against measurement."], "structure": {"cell": {"a": 4.432, "c": 4.269}, "sites": [["Zr", "2e", 0, 0.5, 0.5], ["Ag", "1a", 0, 0, 0], ["Sn", "1c", 0.5, 0.5, 0]], "relaxed_in": "r²SCAN", "starting_structure": "a calculated one from the Alexandria database"}, "values": {"unscreened_plasma_energy_of_free_electrons_eV": 4.29, "least_unscreened_plasma_energy_over_polarisations_eV": 3.79, "polarisation_of_plasmon_and_onset": "across c", "lowest_plasmon_eV": 15.01, "interband_onset_eV": null, "reflectance_percent": {"450 nm": 43, "550 nm": 44, "633 nm": 45, "650 nm": 46}, "permittivity_at_633_nm": {"ε1": 0.76, "ε2": 12}, "interband_ε2": {"0.5 eV": 64, "0.75 eV": 33, "1 eV": 26, "1.25 eV": 19, "1.5 eV": 17, "2 eV": 12, "3 eV": 12, "5 eV": 12}, "colour_CIELAB": {"L*": 72, "a*": 0, "b*": 1, "C*": 1}, "sunlight_absorbed_by_an_opaque_piece_percent": 45, "daylight_through_a_10_nm_film_percent": 33, "width_of_hyperbolic_range_eV": 0.0, "absorption_of_a_small_sphere_in_water_um2_per_um3": {"400 to 700 nm": 18, "700 to 1350 nm": 7.1}, "mean_interband_ε2_from_800_to_2500_nm": 28}, "ground_state": {"method": "r²SCAN", "program": "dft", "energy_above_hull_meV_per_atom": 126, "magnetic_order": "none"}, "notes_on_the_results": {"notes": ["The free electrons' plasma energy is 4.29 eV (4.5 across c and 3.8 along c). The plasmon is given for light polarised across c, where the crystal conducts best. That polarisation's ε₁ first rises through zero at 1.95 eV, but with an ε₂ of 12 that is too damped to count as a plasmon. The lowest zero that is sharp, or has little loss, is the plasmon at 15.01 eV.", "Up to 8 eV, the mean ε₂ of the transitions between bands has a local peak of 12 at 4.4 eV. For light polarised across c, the ε₂ of the transitions between bands is already over 1 at 0.3 eV, the lowest energy that is looked at, so no onset is given. A clear window, in which it stays under 1 just above the plasmon, is looked for only where the plasmon lies under 5 eV.", "At 633 nm, depending on the polarisation, it reflects 45% across c and 43% along c, a contrast of 2 points.", "The absorption of a small sphere of it in water has no strong, clear peak between 0.5 and 5 eV, but rises to 40 μm² per μm³ by 5 eV. The sphere's plasmon needs ε₁ near −3.5 and a small ε₂.", "From 4.62 eV to 5.77 eV, ε₁ is negative for one polarisation and positive for another, and that is the widest of several such stretches. But to count as hyperbolic it has to be larger in size than ε₂ in both, and no such range is 0.05 eV wide. Within that stretch it comes nearest at 5.60 eV, where ε is −4.0 + 9.4i across c and 1.7 + 8.8i along c."]}, "run_times": {"this_property": ["r²SCAN single point with independent-particle optics (4 atoms, 686 k-points, 65 bands, k·p interpolation between the k-points): 30 s on 4 vCPUs (AMD EPYC)."]}}